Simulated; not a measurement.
{"formula": "Ca3Ni6Si2", "space_group": "Im-3m", "property": "magnetic ground state among collinear orders", "method": {"name": "r²SCAN", "program": "dft", "known_error": "On metals with no moment on V to Ni or in an f shell in our tests, it told rightly whether a magnet has a net moment or is an antiferromagnet in 4 of 7, gave moments to 7 of 18 that have no magnetic order, and made weak magnets' moments several times too large. Its competing phases and elements may have used any of our builds. Put on one zero, their energies agreed within 0.13 meV per atom in nine of ten, but about one magnetic run in fifty ended in another state."}, "notes": ["The moments are spins alone, and a site's is that within a sphere whose radius is about 0.4 of its atom's shortest bond."], "caution": "Some of these results are doubtful; see the notes after them.", "values": {"magnetic_order": "antiferromagnetic", "kind_of_order_is_decided_in_this_method": true, "net_moment_μB_per_formula_unit": 0.0, "site_moments_μB": {"Ca": [0.02, -0.02], "Ni": [0.01, -0.01]}, "list_of_orders": [{"order": "the ground state's order (spins opposed in none of the Ca–Ca pairs at 3.63 Å and all at 5.08 Å)", "energy_meV_per_magnetic_atom": -2.8}, {"order": "spins opposed in 13% of the Ca–Ca pairs at 3.63 Å and half at 5.08 Å", "energy_meV_per_magnetic_atom": -2.0}, {"order": "parallel spins", "energy_meV_per_magnetic_atom": 0}]}, "structure": {"cell": {"a": 8.764}, "sites": [["Ca", "12e", 0.2929, 0, 0], ["Ni", "24h", 0, 0.323, 0.323], ["Si", "8c", 0.25, 0.25, 0.25]], "relaxed_in": "r²SCAN", "starting_structure": "a calculated one from the Alexandria database"}, "ground_state": {"method": "r²SCAN", "program": "dft", "energy_above_hull_meV_per_atom": 36}, "notes_on_the_results": {"notes": ["By their coarse meshes of k-points, the list's energies can be several meV off.", "Spins are parallel out to 3.63 Å, and opposed in all of the Ca–Ca pairs at 5.08 Å and in none at 5.13 Å. Each spin is spread over several atoms or lies between them. The spin density's absolute value adds up to 0.46 μB per formula unit, and the moments within atomic spheres, without their signs, to 0.11. The state that counts as parallel spins has a net moment of 0.46 μB per formula unit. DFT often gives a metal weak moments that the real one lacks, so this one's may not be real.", "This is the lowest state found from 12 collinear starts. The list's distances and energies, per Ca, are from rougher runs with fewer k-points, on the structure relaxed from parallel spins. With the full k-points, and relaxed only where that promised a gain, this state lies 3.4 meV per Ca below parallel spins. Relaxing this order promised next to no gain, so its structure is the one to which the parallel start relaxed. Most of the moment lies outside the spheres of the atoms that count as magnetic, so these energies aren't couplings between those atoms' spins. The list leaves out the starts that lost their opposed spins, or that were compared only on other k-points."]}}